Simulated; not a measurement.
{"formula": "Cd2TeS", "space_group": "P-4m2", "property": "band gap under pressure", "method": {"name": "r²SCAN+rVV10, from cells of slightly less and more volume with the shape and atoms relaxed, at 0 K", "program": "dft", "known_error": "In our tests of r²SCAN on nine mostly stiff crystals without moments, the gap's dE/d ln V was on average 1.0 eV from the measured one and its dE/dP 7 meV per GPa, though a soft crystal's error per GPa can be many times that."}, "notes": ["The slopes leave out spin–orbit coupling, which can change them.", "The remaining notes are on the crystal's structure and ground state.", "Without spin–orbit coupling, a narrow gap in r²SCAN+rVV10 of a compound of Sb, Te, Hg or Tl can be too wide as well as too narrow.", "With spin–orbit coupling a gap in r²SCAN+rVV10 is usually too narrow, so it needn't be nearer the real one than the gap without."], "caution": "The crystal's structure or ground state is in some doubt; see the notes after the results.", "values": {"gap_slope_with_pressure_meV_per_GPa": 34.9, "gap_slope_with_log_volume_eV": -1.79, "least_direct_gap_slope_with_log_volume_eV": -1.79, "hydrostatic_bulk_modulus_GPa": 51.3}, "structure": {"cell": {"a": 4.388, "c": 6.136}, "sites": [["Cd", "2g", 0, 0.5, 0.2806], ["Te", "1a", 0, 0, 0], ["S", "1c", 0.5, 0.5, 0.5]], "relaxed_in": "r²SCAN+rVV10", "starting_structure": "a calculated one from the Open Quantum Materials Database"}, "ground_state": {"method": "r²SCAN+rVV10", "program": "dft", "energy_above_hull_meV_per_atom": 39, "band_gap_eV": 0.91, "band_gap_with_spin_orbit_eV": 0.71, "magnetic_order": "none"}, "notes_on_the_results": {"notes": ["With 2% less and more volume (steps of 0.02 in ln V), and the shape and atoms relaxed, the pressure changes by +1.07 and −0.98 GPa, which is a bulk modulus of 51.3 GPa. Each 1% of volume changes a by 0.30% and c by 0.39%.", "The r²SCAN+rVV10 gap changes by +35 meV when squeezed and by −36 meV when stretched, so dE/d ln V is −1.79 eV and dE/dP is 34.9 meV per GPa.", "The gap stays direct, so the least direct gap has nearly the same slope.", "The remaining notes are on the crystal's structure and ground state.", "Another structure of this formula, one from Alexandria in space group I-42d, lies 19 meV per atom below the crystal."]}, "run_times": {"this_property": ["r²SCAN+rVV10 relaxation in a fixed cell, 5 runs (4 atoms, 300 k-points): from 13 s (2 steps) to 21 s (3 steps) on 4 vCPUs (AMD EPYC), summing to 78 s.", "r²SCAN+rVV10 single point with band energies, 3 runs (4 atoms, 245 k-points, bands at 42 k-points): 11 to 13 s each on 4 vCPUs (AMD EPYC), summing to 35 s.", "Together these used 7.5 vCPU-minutes."]}}